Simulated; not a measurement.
{"formula": "MnCo2Zn", "space_group": "P4/mmm", "property": "optical response and colour of a metal", "method": {"name": "r²SCAN", "program": "dft", "known_error": "In our tests on 21 metals, its reflectance near 633 nm missed the measured one by 4 percentage points in the median, but by 19 to 28 in copper, TiN and AuAl₂, and in an earlier test by 38 in VN."}, "notes": ["The spectrum is that of independent particles, without local fields or spin–orbit coupling. The free electrons' damping isn't calculated, but taken as 0.1 eV. The transitions between bands are smeared by 0.1 eV, and their lifetimes, which would smooth peaks and dips, are left out.", "A reflectance is a flat surface's at normal incidence, and the colour is that of its mirror reflection in daylight. They and ε are means over polarisations. The film is free-standing and has that mean ε, and the sunlight is AM1.5G. The sphere is far smaller than the wavelength, and a value for a range is a mean over photon energy. The dip is the lowest clear local minimum from 390 to 750 nm, and its place is only rough.", "These are the figures of the magnetic order that is given, and can change much with that order. The plasma energy and colour can be far off if the moments are false.", "The lowest plasmon is taken as the first energy at which ε₁ rises through zero with an ε₂ under 2, or under 5 if that zero is sharp. The strongest peak of energy loss can lie far higher. Over 8 eV ε₁ often grazes zero, so the plasmon can be many eV wide, and another zero could have counted. Its energy hasn't been tested against measurement.", "The remaining notes are on the crystal's structure and ground state.", "r²SCAN puts the magnetic metals Cr, Fe and Co too low in energy beside many of their compounds, so one that has been made can seem unstable, most of all where that element is among its competing phases.", "r²SCAN can give a metal moments that are too large, or that the real one lacks, and can choose the wrong order."], "caution": "The crystal's structure or ground state is in some doubt; see the notes after the results.", "values": {"unscreened_plasma_energy_of_free_electrons_eV": 3.39, "least_unscreened_plasma_energy_over_polarisations_eV": 1.87, "polarisation_of_plasmon_and_onset": "across c", "lowest_plasmon_eV": 14.0, "interband_onset_eV": null, "reflectance_percent": {"450 nm": 54, "550 nm": 54, "633 nm": 52, "650 nm": 52}, "permittivity_at_633_nm": {"ε1": 2.1, "ε2": 24}, "dip_in_reflectance": {"wavelength_nm": 720, "reflectance_percent": 51}, "interband_ε2": {"0.5 eV": 78, "0.75 eV": 44, "1 eV": 30, "1.25 eV": 24, "1.5 eV": 22, "2 eV": 21, "3 eV": 21, "5 eV": 7.3}, "colour_CIELAB": {"L*": 78, "a*": -1, "b*": 0, "C*": 1}, "sunlight_absorbed_by_an_opaque_piece_percent": 43, "daylight_through_a_10_nm_film_percent": 20, "width_of_hyperbolic_range_eV": 0.0, "absorption_of_a_small_sphere_in_water_um2_per_um3": {"400 to 700 nm": 11, "700 to 1350 nm": 5.6}, "mean_interband_ε2_from_800_to_2500_nm": 36}, "structure": {"cell": {"a": 2.87, "c": 5.624}, "sites": [["Mn", "1a", 0, 0, 0], ["Co", "2h", 0.5, 0.5, 0.2436], ["Zn", "1b", 0, 0, 0.5]], "relaxed_in": "r²SCAN", "starting_structure": "a calculated one from the Alexandria database"}, "ground_state": {"method": "r²SCAN", "program": "dft", "energy_above_hull_meV_per_atom": 138, "magnetic_order": "antiferromagnetic"}, "notes_on_the_results": {"notes": ["The free electrons' plasma energy is 3.39 eV (3.9 across c and 1.9 along c). The plasmon is given for light polarised across c, where the crystal conducts best. That polarisation's ε₁ first rises through zero at 1.59 eV, but with an ε₂ of 18 that is too damped to count as a plasmon. The lowest zero that is sharp, or has little loss, is the plasmon at 14.00 eV.", "For light polarised across c, the ε₂ of the transitions between bands is already over 1 at 0.3 eV, the lowest energy that is looked at, so no onset is given. A clear window, in which it stays under 1 just above the plasmon, is looked for only where the plasmon lies under 5 eV.", "At 633 nm, by axis, ε is 7.6 + 15i across c and −8.7 + 40i along c. Depending on the polarisation, it reflects 44% across c and 68% along c, a contrast of 24 points.", "The absorption of a small sphere of it in water has no strong, clear peak between 0.5 and 5 eV, but rises to 72 μm² per μm³ by 5 eV. The sphere's plasmon needs ε₁ near −3.5 and a small ε₂.", "From 0.91 eV to 1.59 eV, ε₁ is negative for one polarisation and positive for another, and that is the widest of several such stretches. But to count as hyperbolic it has to be larger in size than ε₂ in both, and no such range is 0.05 eV wide. Within that stretch it comes nearest at 1.15 eV, where ε is −7.4 + 25i across c and 7.9 + 27i along c.", "The remaining notes are on the crystal's structure and ground state.", "The crystal's relaxation moved far from the starting structure."]}, "run_times": {"this_property": ["r²SCAN single point with independent-particle optics (8 atoms, 2,304 k-points, 124 bands, k·p interpolation between the k-points, spin-polarised): 1.7 min on 16 vCPUs (AMD EPYC)."]}}